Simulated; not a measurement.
{"formula": "ZrH2Cl6", "space_group": "C2/c", "property": "refractive index and optical absorption", "method": {"name": "r²SCAN+rVV10 by independent particles, moved to HSE06's gap, without excitons, local fields, phonons or spin–orbit coupling", "program": "dft", "known_error": "In our tests on 54 crystals with direct gaps over 1.2 eV, it missed the refractive index measured below the gap by 3% on average, while Abbe numbers were about a quarter too high, and absorption near the edge was often only half the measured."}, "notes": ["Local fields would lower the index and the absorption most for light polarised perpendicular to its chains.", "The onsets rest on HSE06's gap, which is too narrow in such halides, and leave out excitons, which lower a real edge and so take back part of that error. In our tests on five, that gap lay from 1.5 eV under the measured edge of absorption to 0.3 above it.", "Coordinates of k are in the reciprocal axes of the conventional cell.", "The remaining notes are on the crystal's structure and ground state.", "The gap of a halide in r²SCAN+rVV10 is typically 25 to 35% too narrow, by our tests."], "structure": {"cell": {"a": 12.425, "b": 11.044, "c": 6.143, "beta": 97.52}, "sites": [["Zr", "4e", 0, 0.113, 0.25], ["H", "8f", 0.1262, 0.4783, 0.463], ["Cl", "8f", 0.1125, 0.0711, 0.6087], ["Cl", "8f", 0.1227, 0.2471, 0.1234], ["Cl", "8f", 0.1299, 0.4108, 0.6367]], "relaxed_in": "r²SCAN+rVV10", "starting_structure": "a calculated one from the Alexandria database"}, "values": {"refractive_index_at_long_wavelengths": 1.79, "electronic_permittivity": 3.21, "refractive_index_at_589_nm": 1.83, "refractive_index_at_589_nm_by_polarisation": {"at 37° from a": 1.8, "along b": 1.82, "at 29° from c": 1.87}, "birefringence_at_long_wavelengths": 0.068, "birefringence_at_589_nm": 0.075, "abbe_number": 28, "onset_of_direct_absorption_at_1_per_μm_eV": 4.83, "onset_above_band_gap_eV": 0.13, "onset_of_direct_absorption_at_10_per_μm_eV": 5.09, "direct_absorption_at_589_nm_per_μm": 0, "efficiency_of_an_ideal_solar_cell_0.5_μm_thick_by_direct_absorption_percent": 0.0}, "ground_state": {"method": "r²SCAN+rVV10", "program": "dft", "energy_above_hull_meV_per_atom": 8, "magnetic_order": "none"}, "notes_on_the_results": {"notes": ["Every transition is moved up by 0.92 eV, which makes the least direct gap 4.81 eV, as in HSE06. The band gap in HSE06 is 4.69 eV, and without phonons nothing is absorbed between the two.", "The transition across r²SCAN+rVV10's least direct gap, at the zone-boundary point k = (1, 0, 0), is forbidden or nearly so: its Kane energy 2|p|²/m is under 0.01 eV. The first transition at that point whose mean Kane energy is 1 eV or more lies 0.59 eV higher.", "The polarisations' onsets lie close together: their spread, from where one reaches 1 per μm to where all do, is 0.06 eV.", "Up to 12 eV, the mean ε₂, smoothed by 0.1 eV, has peaks of 3.8 at 5.9 eV and 3.7 at 9.0 eV."]}, "run_times": {"this_property": ["HSE06 single point with band energies (18 atoms, 12 k-points, bands at 4 k-points): 20 s on 16 vCPUs (Intel Xeon).", "r²SCAN+rVV10 single point with independent-particle optics (18 atoms, 48 k-points, 12-point k-mesh for the optics, 144 bands, k·p interpolation between the k-points): 27 s on 16 vCPUs (Intel Xeon).", "r²SCAN+rVV10 single point with independent-particle optics (18 atoms, 48 k-points, 1 k-point for the optics, 50 empty bands): 17 s on 16 vCPUs (Intel Xeon).", "Together these used 17 vCPU-minutes."]}}